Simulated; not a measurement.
{"material": "amorphous Ta₀.₈Al₀.₂O₂.₃ on 4H-SiC", "family": "amorphous insulators on GaN and silicon carbide", "design": {"channel": "4H-SiC", "host": "Ta", "guest": "Al", "share": 0.2, "nitrogen": 0}, "what": "one periodic stack of amorphous Ta₀.₈Al₀.₂O₂.₃ and 4H-SiC(0001), with two interfaces", "formula": "Al6Ta24C120H24O81Si120", "method": "Quenched from the melt with the learned potential PET-MAD, and partly relaxed in r²SCAN with the channel's inner planes held. The barriers use this stack's line-up, HSE06 edges for the channel, and dielectric-dependent PBE0 edges for the vibrating glass. The channel is two mirrored halves, whose backs are capped with hydrogen and face each other across a gap.", "check_against_measurements": {"summary": "Barriers for holes were compared with 18 photoemission values from three groups, mostly of simple oxides on GaN. A change of insulator within one group's values was 0.63 eV off, against 1.03 eV for predicting no change, but among the metal oxides alone it was hardly better than predicting no change. Barriers for electrons failed the same check (1.6 eV off, no better than no change), and oxynitrides, the interface's own dipole and the other properties are unchecked.", "properties": {"barrier for holes": {"bar": "missed, with an error in a change of 0.63 eV, where 0.5 was allowed and predicting no change gives 1.03", "least_change_taken_as_resolved": "0.65 eV"}}, "failed": {"barrier for electrons": "an error in a change of 1.63 eV, against a bar of 0.50 and 1.60 for predicting no change"}}, "known_limit": "Against 12 measured cases on GaN and SiC, ten of this method's conduction edges were within about 0.8 eV, as often high as low. MgO's was about 3 eV too low, and that of an oxide of Al and Ti 1.5 eV too high. So a change in the barrier for electrons between insulators was no better than predicting none.", "caveats": ["By our own rule, a cell is partly crystallised if its cations' strongest Bragg peak is over half a perfect crystal's. Glassy ones have 0.15 to 0.4 of it, and some lie between.", "The hybrid's gaps of these glasses can miss those of real films by about 2 eV either way. Silica's is 9.9 eV against a measured 8.9 (Afanas'ev and Stesmans, 2000), and MgO's barriers on GaN are 2.3 eV for holes and 0.1 for electrons, against a measured 1.2 and 2.8 (Supardan and colleagues, 2019)."], "quench_ps": 13.8, "partly_crystallised": false, "strongest_bragg_peak_of_the_cations": 0.289, "barriers_ev": {"electrons": -0.002, "holes": 2.531}, "r2scan_gap_at_one_k_point_ev": 1.49, "largest_force_left_ev_angstrom": 0.421, "structure_from_learned_potential": {"lattice_angstrom": [[9.228, 5.328, 0.0], [-9.228, 5.328, 0.0], [0.0, 0.0, 45.874]], "sites_fractional": [["Si", 0.0001, 0.5022, 0.5968], ["Si", 0.1667, 0.8358, 0.5963], ["Si", 0.9874, 0.9892, 0.5972], ["Si", 0.1669, 0.3396, 0.5985], ["Si", 0.3354, 0.6691, 0.5995], ["Si", 0.3323, 0.1656, 0.5976], ["Si", 0.4949, 0.4948, 0.5979], ["Si", 0.6637, 0.8357, 0.5978], ["Si", 0.4959, 0.0009, 0.597], ["Si", 0.6667, 0.3345, 0.5987], ["Si", 0.8294, 0.6636, 0.5991], ["Si", 0.833, 0.1655, 0.5969], ["C", 0.1686, 0.6678, 0.5842], ["C", 0.3323, 0.0021, 0.5826], ["C", 0.1615, 0.1653, 0.5864], ["C", 0.333, 0.5024, 0.5839], ["C", 0.4975, 0.8339, 0.5839], ["C", 0.499, 0.3316, 0.5836], ["C", 0.6633, 0.6666, 0.5853], ["C", 0.8289, 0.9994, 0.5825], ["C", 0.6662, 0.1673, 0.5847], ["C", 0.8326, 0.4998, 0.5839], ["C", 0.9965, 0.8293, 0.5836], ["C", 0.9987, 0.3339, 0.584], ["Si", 0.1674, 0.6668, 0.5428], ["Si", 0.3334, 0.0007, 0.5421], ["Si", 0.1656, 0.1665, 0.5435], ["Si", 0.3335, 0.5009, 0.5428], ["Si", 0.4992, 0.8329, 0.5428], ["Si", 0.5, 0.333, 0.5427], ["Si", 0.666, 0.6666, 0.5433], ["Si", 0.8322, 0.9997, 0.5421], ["Si", 0.6666, 0.1669, 0.5429], ["Si", 0.8331, 0.5001, 0.5428], ["Si", 0.9989, 0.8322, 0.5426], ["Si", 0.9998, 0.3334, 0.5426], ["C", 0.1667, 0.5, 0.5289], ["C", 0.3333, 0.8333, 0.5289], ["C", 0.1667, 1.0, 0.5289], ["C", 0.3333, 0.3333, 0.5289], ["C", 0.5, 0.6667, 0.5289], ["C", 0.5, 0.1667, 0.5289], ["C", 0.6667, 0.5, 0.5289], ["C", 0.8333, 0.8333, 0.5289], ["C", 0.6667, 1.0, 0.5289], ["C", 0.8333, 0.3333, 0.5289], ["C", 0.0, 0.6667, 0.5289], ["C", 0.0, 0.1667, 0.5289], ["Si", 0.1667, 0.5, 0.4876], ["Si", 0.3333, 0.8333, 0.4876], ["Si", 0.1667, 1.0, 0.4876], ["Si", 0.3333, 0.3333, 0.4876], ["Si", 0.5, 0.6667, 0.4876], ["Si", 0.5, 0.1667, 0.4876], ["Si", 0.6667, 0.5, 0.4876], ["Si", 0.8333, 0.8333, 0.4876], ["Si", 0.6667, 1.0, 0.4876], ["Si", 0.8333, 0.3333, 0.4876], ["Si", 0.0, 0.6667, 0.4876], ["Si", 0.0, 0.1667, 0.4876], ["C", 0.1667, 0.6667, 0.4739], ["C", 0.3333, 0.0, 0.4739], ["C", 0.1667, 0.1667, 0.4739], ["C", 0.3333, 0.5, 0.4739], ["C", 0.5, 0.8333, 0.4739], ["C", 0.5, 0.3333, 0.4739], ["C", 0.6667, 0.6667, 0.4739], ["C", 0.8333, 0.0, 0.4739], ["C", 0.6667, 0.1667, 0.4739], ["C", 0.8333, 0.5, 0.4739], ["C", 0.0, 0.8333, 0.4739], ["C", 0.0, 0.3333, 0.4739], ["Si", 0.1667, 0.6667, 0.4327], ["Si", 0.3333, 0.0, 0.4327], ["Si", 0.1667, 0.1667, 0.4327], ["Si", 0.3333, 0.5, 0.4327], ["Si", 0.5, 0.8333, 0.4327], ["Si", 0.5, 0.3333, 0.4327], ["Si", 0.6667, 0.6667, 0.4327], ["Si", 0.8333, 0.0, 0.4327], ["Si", 0.6667, 0.1667, 0.4327], ["Si", 0.8333, 0.5, 0.4327], ["Si", 0.0, 0.8333, 0.4327], ["Si", 0.0, 0.3333, 0.4327], ["C", 1.0, 0.5, 0.4191], ["C", 0.1667, 0.8333, 0.4191], ["C", 0.0, 0.0, 0.4191], ["C", 0.1667, 0.3333, 0.4191], ["C", 0.3333, 0.6667, 0.4191], ["C", 0.3333, 0.1667, 0.4191], ["C", 0.5, 0.5, 0.4191], ["C", 0.6667, 0.8333, 0.4191], ["C", 0.5, 1.0, 0.4191], ["C", 0.6667, 0.3333, 0.4191], ["C", 0.8333, 0.6667, 0.4191], ["C", 0.8333, 0.1667, 0.4191], ["Si", 1.0, 0.5, 0.3778], ["Si", 0.1667, 0.8333, 0.3778], ["Si", 0.0, 0.0, 0.3778], ["Si", 0.1667, 0.3333, 0.3778], ["Si", 0.3333, 0.6667, 0.3778], ["Si", 0.3333, 0.1667, 0.3778], ["Si", 0.5, 0.5, 0.3778], ["Si", 0.6667, 0.8333, 0.3778], ["Si", 0.5, 1.0, 0.3778], ["Si", 0.6667, 0.3333, 0.3778], ["Si", 0.8333, 0.6667, 0.3778], ["Si", 0.8333, 0.1667, 0.3778], ["C", 0.1667, 0.6667, 0.3641], ["C", 0.3333, 0.0, 0.3641], ["C", 0.1667, 0.1667, 0.3641], ["C", 0.3333, 0.5, 0.3641], ["C", 0.5, 0.8333, 0.3641], ["C", 0.5, 0.3333, 0.3641], ["C", 0.6667, 0.6667, 0.3641], ["C", 0.8333, 0.0, 0.3641], ["C", 0.6667, 0.1667, 0.3641], ["C", 0.8333, 0.5, 0.3641], ["C", 0.0, 0.8333, 0.3641], ["C", 0.0, 0.3333, 0.3641], ["H", 0.1667, 0.6667, 0.3408], ["H", 0.3333, 0.0, 0.3408], ["H", 0.1667, 0.1667, 0.3408], ["H", 0.3333, 0.5, 0.3408], ["H", 0.5, 0.8333, 0.3408], ["H", 0.5, 0.3333, 0.3408], ["H", 0.6667, 0.6667, 0.3408], ["H", 0.8333, 0.0, 0.3408], ["H", 0.6667, 0.1667, 0.3408], ["H", 0.8333, 0.5, 0.3408], ["H", 0.0, 0.8333, 0.3408], ["H", 0.0, 0.3333, 0.3408], ["Si", 0.9988, 0.5011, 0.0004], ["Si", 0.1642, 0.8388, 0.9992], ["Si", 0.0005, 0.0035, 0.0003], ["Si", 0.1663, 0.3362, 0.9997], ["Si", 0.3303, 0.6658, 0.9984], ["Si", 0.336, 0.174, 0.0001], ["Si", 0.5042, 0.5044, 0.0016], ["Si", 0.6655, 0.8352, 0.0006], ["Si", 0.5016, 0.0049, 0.9991], ["Si", 0.6659, 0.3341, 0.0009], ["Si", 0.8372, 0.6758, 0.9997], ["Si", 0.8308, 0.1693, 0.9998], ["C", 0.1661, 0.6701, 0.0127], ["C", 0.3335, 0.0036, 0.0126], ["C", 0.1674, 0.1704, 0.0135], ["C", 0.3348, 0.5027, 0.0133], ["C", 0.4969, 0.8341, 0.0124], ["C", 0.5022, 0.3374, 0.0147], ["C", 0.6693, 0.671, 0.0144], ["C", 0.8324, 0.003, 0.0132], ["C", 0.6664, 0.169, 0.0145], ["C", 0.8333, 0.5043, 0.0126], ["C", 0.0006, 0.8375, 0.0146], ["C", 0.9988, 0.3347, 0.0138], ["Si", 0.1668, 0.6675, 0.0544], ["Si", 0.3333, 0.0005, 0.0543], ["Si", 0.1668, 0.1673, 0.0547], ["Si", 0.3335, 0.5006, 0.0547], ["Si", 0.4989, 0.8332, 0.0543], ["Si", 0.5003, 0.3338, 0.0553], ["Si", 0.6674, 0.6675, 0.0552], ["Si", 0.8332, 0.0006, 0.0547], ["Si", 0.6666, 0.1669, 0.0551], ["Si", 0.8334, 0.5009, 0.0545], ["Si", 0.0001, 0.8339, 0.0551], ["Si", 0.9996, 0.3333, 0.0548], ["C", 0.1667, 0.5, 0.0685], ["C", 0.3333, 0.8333, 0.0685], ["C", 0.1667, 1.0, 0.0685], ["C", 0.3333, 0.3333, 0.0685], ["C", 0.5, 0.6667, 0.0685], ["C", 0.5, 0.1667, 0.0685], ["C", 0.6667, 0.5, 0.0685], ["C", 0.8333, 0.8333, 0.0685], ["C", 0.6667, 1.0, 0.0685], ["C", 0.8333, 0.3333, 0.0685], ["C", 0.0, 0.6667, 0.0685], ["C", 0.0, 0.1667, 0.0685], ["Si", 0.1667, 0.5, 0.1098], ["Si", 0.3333, 0.8333, 0.1098], ["Si", 0.1667, 1.0, 0.1098], ["Si", 0.3333, 0.3333, 0.1098], ["Si", 0.5, 0.6667, 0.1098], ["Si", 0.5, 0.1667, 0.1098], ["Si", 0.6667, 0.5, 0.1098], ["Si", 0.8333, 0.8333, 0.1098], ["Si", 0.6667, 1.0, 0.1098], ["Si", 0.8333, 0.3333, 0.1098], ["Si", 0.0, 0.6667, 0.1098], ["Si", 0.0, 0.1667, 0.1098], ["C", 0.1667, 0.6667, 0.1235], ["C", 0.3333, 0.0, 0.1235], ["C", 0.1667, 0.1667, 0.1235], ["C", 0.3333, 0.5, 0.1235], ["C", 0.5, 0.8333, 0.1235], ["C", 0.5, 0.3333, 0.1235], ["C", 0.6667, 0.6667, 0.1235], ["C", 0.8333, 0.0, 0.1235], ["C", 0.6667, 0.1667, 0.1235], ["C", 0.8333, 0.5, 0.1235], ["C", 0.0, 0.8333, 0.1235], ["C", 0.0, 0.3333, 0.1235], ["Si", 0.1667, 0.6667, 0.1647], ["Si", 0.3333, 0.0, 0.1647], ["Si", 0.1667, 0.1667, 0.1647], ["Si", 0.3333, 0.5, 0.1647], ["Si", 0.5, 0.8333, 0.1647], ["Si", 0.5, 0.3333, 0.1647], ["Si", 0.6667, 0.6667, 0.1647], ["Si", 0.8333, 0.0, 0.1647], ["Si", 0.6667, 0.1667, 0.1647], ["Si", 0.8333, 0.5, 0.1647], ["Si", 0.0, 0.8333, 0.1647], ["Si", 0.0, 0.3333, 0.1647], ["C", 1.0, 0.5, 0.1783], ["C", 0.1667, 0.8333, 0.1783], ["C", 0.0, 0.0, 0.1783], ["C", 0.1667, 0.3333, 0.1783], ["C", 0.3333, 0.6667, 0.1783], ["C", 0.3333, 0.1667, 0.1783], ["C", 0.5, 0.5, 0.1783], ["C", 0.6667, 0.8333, 0.1783], ["C", 0.5, 1.0, 0.1783], ["C", 0.6667, 0.3333, 0.1783], ["C", 0.8333, 0.6667, 0.1783], ["C", 0.8333, 0.1667, 0.1783], ["Si", 1.0, 0.5, 0.2195], ["Si", 0.1667, 0.8333, 0.2195], ["Si", 0.0, 0.0, 0.2195], ["Si", 0.1667, 0.3333, 0.2195], ["Si", 0.3333, 0.6667, 0.2195], ["Si", 0.3333, 0.1667, 0.2195], ["Si", 0.5, 0.5, 0.2195], ["Si", 0.6667, 0.8333, 0.2195], ["Si", 0.5, 1.0, 0.2195], ["Si", 0.6667, 0.3333, 0.2195], ["Si", 0.8333, 0.6667, 0.2195], ["Si", 0.8333, 0.1667, 0.2195], ["C", 0.1667, 0.6667, 0.2333], ["C", 0.3333, 0.0, 0.2333], ["C", 0.1667, 0.1667, 0.2333], ["C", 0.3333, 0.5, 0.2333], ["C", 0.5, 0.8333, 0.2333], ["C", 0.5, 0.3333, 0.2333], ["C", 0.6667, 0.6667, 0.2333], ["C", 0.8333, 0.0, 0.2333], ["C", 0.6667, 0.1667, 0.2333], ["C", 0.8333, 0.5, 0.2333], ["C", 0.0, 0.8333, 0.2333], ["C", 0.0, 0.3333, 0.2333], ["H", 0.1667, 0.6667, 0.2566], ["H", 0.3333, 0.0, 0.2566], ["H", 0.1667, 0.1667, 0.2566], ["H", 0.3333, 0.5, 0.2566], ["H", 0.5, 0.8333, 0.2566], ["H", 0.5, 0.3333, 0.2566], ["H", 0.6667, 0.6667, 0.2566], ["H", 0.8333, 0.0, 0.2566], ["H", 0.6667, 0.1667, 0.2566], ["H", 0.8333, 0.5, 0.2566], ["H", 0.0, 0.8333, 0.2566], ["H", 0.0, 0.3333, 0.2566], ["O", 0.1182, 0.3412, 0.7324], ["Ta", 0.1451, 0.4975, 0.94], ["O", 0.515, 0.1837, 0.9179], ["O", 0.63, 0.1596, 0.7284], ["O", 0.9302, 0.5116, 0.8146], ["Ta", 0.4039, 0.4584, 0.8324], ["O", 0.6402, 0.2248, 0.7923], ["O", 0.147, 0.847, 0.9638], ["Ta", 0.7407, 0.6853, 0.8763], ["O", 0.3805, 0.0434, 0.8357], ["O", 0.3674, 0.3596, 0.9172], ["O", 0.014, 0.5078, 0.633], ["Ta", 0.4233, 0.3267, 0.6652], ["O", 0.1484, 0.0985, 0.73], ["Al", 0.5055, 0.7414, 0.775], ["O", 0.1446, 0.8386, 0.7399], ["O", 0.9309, 0.1892, 0.8175], ["Al", 0.8163, 0.4011, 0.8802], ["Ta", 0.6719, 0.1528, 0.9358], ["O", 0.2895, 0.3553, 0.6869], ["O", 0.0594, 0.1142, 0.6661], ["O", 0.1238, 0.8599, 0.6851], ["O", 0.7373, 0.8607, 0.8629], ["Ta", 0.127, 0.4829, 0.6612], ["O", 0.3313, 0.6416, 0.7553], ["O", 0.383, 0.8749, 0.6798], ["Ta", 0.6101, 0.9321, 0.8702], ["O", 0.9944, 0.5656, 0.7415], ["O", 0.6544, 0.9533, 0.6803], ["O", 0.8823, 0.0588, 0.7035], ["O", 0.6522, 0.5083, 0.9181], ["Ta", 0.8513, 0.0213, 0.6583], ["O", 0.7985, 0.3119, 0.9132], ["Ta", 0.508, 0.3293, 0.9375], ["O", 0.3577, 0.204, 0.9652], ["O", 0.6191, 0.4007, 0.7497], ["Ta", 0.9667, 0.6982, 0.8139], ["O", 0.1547, 0.848, 0.7999], ["O", 0.8543, 0.7005, 0.7187], ["O", 0.4128, 0.8193, 0.7996], ["Ta", 0.667, 0.6805, 0.9391], ["O", 0.1641, 0.5987, 0.6976], ["Al", 0.4998, 0.8572, 0.6537], ["O", 0.6649, 0.3417, 0.8575], ["Ta", 0.0272, 0.3939, 0.8238], ["O", 0.413, 0.8144, 0.8605], ["O", 0.1183, 0.8369, 0.905], ["O", 0.3795, 0.1487, 0.6853], ["Ta", 0.1774, 0.9934, 0.7604], ["O", 0.5206, 0.0217, 0.9641], ["O", 0.814, 0.1702, 0.9642], ["O", 0.109, 0.0667, 0.9131], ["O", 0.1762, 0.3757, 0.6335], ["O", 0.3754, 0.1094, 0.7651], ["O", 0.0025, 0.4955, 0.9642], ["Al", 0.7542, 0.4968, 0.6572], ["O", 0.1389, 0.6027, 0.9085], ["O", 0.4823, 0.9924, 0.6327], ["Ta", 0.3134, 0.8486, 0.8276], ["O", 0.8163, 0.6451, 0.634], ["O", 0.3071, 0.6424, 0.9625], ["O", 0.1624, 0.351, 0.9647], ["O", 0.1802, 0.8534, 0.6311], ["O", 0.8688, 0.7428, 0.8423], ["Ta", 0.8669, 0.0384, 0.7888], ["Ta", 0.1967, 0.2524, 0.8979], ["O", 0.4664, 0.5943, 0.8041], ["O", 0.9255, 0.9394, 0.6305], ["O", 0.2623, 0.2823, 0.8599], ["O", 0.8439, 0.6996, 0.9638], ["O", 0.0033, 0.9997, 0.9652], ["O", 0.347, 0.6807, 0.6363], ["O", 0.656, 0.3232, 0.9649], ["Ta", 0.7245, 0.5997, 0.7491], ["O", 0.6706, 0.3424, 0.6341], ["Al", 0.5637, 0.22, 0.7569], ["O", 0.5996, 0.6634, 0.7533], ["Al", 0.0716, 0.683, 0.8849], ["O", 0.6445, 0.0844, 0.8473], ["O", 0.8428, 0.6744, 0.7828], ["Ta", 0.6903, 0.0275, 0.7221], ["O", 0.4715, 0.462, 0.6328], ["O", 0.0091, 0.3203, 0.6809], ["O", 0.847, 0.7943, 0.9142], ["O", 0.836, 0.1075, 0.7548], ["Ta", 0.0208, 0.6809, 0.7065], ["Ta", 0.2961, 0.969, 0.6636], ["O", 0.4605, 0.3258, 0.8177], ["O", 0.6435, 0.0057, 0.9084], ["Ta", 0.0982, 0.2033, 0.7036], ["O", 0.2202, 0.466, 0.8343], ["O", 0.5881, 0.7068, 0.9056], ["O", 0.5281, 0.5123, 0.9654], ["O", 0.6029, 0.4464, 0.6811], ["O", 0.5608, 0.5524, 0.8592], ["O", 0.0164, 0.9935, 0.7834], ["O", 0.3387, 0.1602, 0.6337], ["O", 0.8989, 0.5387, 0.6808], ["O", 0.954, 0.3927, 0.8611], ["O", 0.6935, 0.8793, 0.7952], ["Ta", 0.5572, 0.2196, 0.8278], ["Ta", 0.0358, 0.8862, 0.9352], ["O", 0.6589, 0.8169, 0.965], ["O", 0.0813, 0.4415, 0.7832], ["O", 0.1276, 0.7185, 0.8475], ["O", 0.5684, 0.8812, 0.7446], ["O", 0.8435, 0.1553, 0.6332], ["Ta", 0.1453, 0.5183, 0.7458], ["O", 0.0997, 0.3448, 0.9101], ["O", 0.6555, 0.8565, 0.6339], ["O", 0.8757, 0.591, 0.8832]]}, "structure_after_r2scan": {"lattice_angstrom": [[9.228, 5.328, 0.0], [-9.228, 5.328, 0.0], [0.0, 0.0, 45.874]], "sites_fractional": [["Si", 0.9948, 0.4963, 0.5955], ["Si", 0.1674, 0.8334, 0.5967], ["Si", 0.9908, 0.9917, 0.5971], ["Si", 0.1639, 0.3401, 0.5992], ["Si", 0.3394, 0.6693, 0.5991], ["Si", 0.333, 0.1628, 0.5979], ["Si", 0.4937, 0.4914, 0.5988], ["Si", 0.6664, 0.8347, 0.5973], ["Si", 0.4976, 0.998, 0.5966], ["Si", 0.6644, 0.3322, 0.5978], ["Si", 0.8313, 0.6625, 0.5986], ["Si", 0.8324, 0.1628, 0.5951], ["C", 0.1671, 0.6644, 0.5848], ["C", 0.3327, 0.9993, 0.5828], ["C", 0.1632, 0.1665, 0.5872], ["C", 0.3325, 0.4995, 0.5846], ["C", 0.5006, 0.8339, 0.5831], ["C", 0.4977, 0.3296, 0.5836], ["C", 0.6632, 0.6636, 0.5858], ["C", 0.831, 0.9973, 0.582], ["C", 0.6652, 0.1657, 0.5843], ["C", 0.8298, 0.4976, 0.583], ["C", 0.9981, 0.8298, 0.584], ["C", 0.9982, 0.3315, 0.5829], ["Si", 0.1672, 0.6663, 0.543], ["Si", 0.3334, 0.0001, 0.5422], ["Si", 0.166, 0.167, 0.5437], ["Si", 0.3332, 0.5001, 0.5432], ["Si", 0.5, 0.8332, 0.5425], ["Si", 0.4997, 0.3327, 0.5427], ["Si", 0.6656, 0.6658, 0.5435], ["Si", 0.8325, 0.9991, 0.5418], ["Si", 0.6661, 0.1665, 0.5426], ["Si", 0.8323, 0.4996, 0.5424], ["Si", 0.9993, 0.8322, 0.5428], ["Si", 0.0002, 0.333, 0.5422], ["C", 0.1667, 0.5, 0.5289], ["C", 0.3333, 0.8333, 0.5289], ["C", 0.1667, 1.0, 0.5289], ["C", 0.3333, 0.3333, 0.5289], ["C", 0.5, 0.6667, 0.5289], ["C", 0.5, 0.1667, 0.5289], ["C", 0.6667, 0.5, 0.5289], ["C", 0.8333, 0.8333, 0.5289], ["C", 0.6667, 1.0, 0.5289], ["C", 0.8333, 0.3333, 0.5289], ["C", 0.0, 0.6667, 0.5289], ["C", 0.0, 0.1667, 0.5289], ["Si", 0.1667, 0.5, 0.4876], ["Si", 0.3333, 0.8333, 0.4876], ["Si", 0.1667, 1.0, 0.4876], ["Si", 0.3333, 0.3333, 0.4876], ["Si", 0.5, 0.6667, 0.4876], ["Si", 0.5, 0.1667, 0.4876], ["Si", 0.6667, 0.5, 0.4876], ["Si", 0.8333, 0.8333, 0.4876], ["Si", 0.6667, 1.0, 0.4876], ["Si", 0.8333, 0.3333, 0.4876], ["Si", 0.0, 0.6667, 0.4876], ["Si", 0.0, 0.1667, 0.4876], ["C", 0.1667, 0.6667, 0.4739], ["C", 0.3333, 0.0, 0.4739], ["C", 0.1667, 0.1667, 0.4739], ["C", 0.3333, 0.5, 0.4739], ["C", 0.5, 0.8333, 0.4739], ["C", 0.5, 0.3333, 0.4739], ["C", 0.6667, 0.6667, 0.4739], ["C", 0.8333, 0.0, 0.4739], ["C", 0.6667, 0.1667, 0.4739], ["C", 0.8333, 0.5, 0.4739], ["C", 0.0, 0.8333, 0.4739], ["C", 0.0, 0.3333, 0.4739], ["Si", 0.1667, 0.6667, 0.4327], ["Si", 0.3333, 0.0, 0.4327], ["Si", 0.1667, 0.1667, 0.4327], ["Si", 0.3333, 0.5, 0.4327], ["Si", 0.5, 0.8333, 0.4327], ["Si", 0.5, 0.3333, 0.4327], ["Si", 0.6667, 0.6667, 0.4327], ["Si", 0.8333, 0.0, 0.4327], ["Si", 0.6667, 0.1667, 0.4327], ["Si", 0.8333, 0.5, 0.4327], ["Si", 0.0, 0.8333, 0.4327], ["Si", 0.0, 0.3333, 0.4327], ["C", 1.0, 0.5, 0.4191], ["C", 0.1667, 0.8333, 0.4191], ["C", 0.0, 0.0, 0.4191], ["C", 0.1667, 0.3333, 0.4191], ["C", 0.3333, 0.6667, 0.4191], ["C", 0.3333, 0.1667, 0.4191], ["C", 0.5, 0.5, 0.4191], ["C", 0.6667, 0.8333, 0.4191], ["C", 0.5, 1.0, 0.4191], ["C", 0.6667, 0.3333, 0.4191], ["C", 0.8333, 0.6667, 0.4191], ["C", 0.8333, 0.1667, 0.4191], ["Si", 1.0, 0.5, 0.3778], ["Si", 0.1667, 0.8333, 0.3778], ["Si", 0.0, 0.0, 0.3778], ["Si", 0.1667, 0.3333, 0.3778], ["Si", 0.3333, 0.6667, 0.3778], ["Si", 0.3333, 0.1667, 0.3778], ["Si", 0.5, 0.5, 0.3778], ["Si", 0.6667, 0.8333, 0.3778], ["Si", 0.5, 1.0, 0.3778], ["Si", 0.6667, 0.3333, 0.3778], ["Si", 0.8333, 0.6667, 0.3778], ["Si", 0.8333, 0.1667, 0.3778], ["C", 0.1667, 0.6667, 0.3641], ["C", 0.3333, 0.0, 0.3641], ["C", 0.1667, 0.1667, 0.3641], ["C", 0.3333, 0.5, 0.3641], ["C", 0.5, 0.8333, 0.3641], ["C", 0.5, 0.3333, 0.3641], ["C", 0.6667, 0.6667, 0.3641], ["C", 0.8333, 0.0, 0.3641], ["C", 0.6667, 0.1667, 0.3641], ["C", 0.8333, 0.5, 0.3641], ["C", 0.0, 0.8333, 0.3641], ["C", 0.0, 0.3333, 0.3641], ["H", 0.1667, 0.6667, 0.3408], ["H", 0.3333, 0.0, 0.3408], ["H", 0.1667, 0.1667, 0.3408], ["H", 0.3333, 0.5, 0.3408], ["H", 0.5, 0.8333, 0.3408], ["H", 0.5, 0.3333, 0.3408], ["H", 0.6667, 0.6667, 0.3408], ["H", 0.8333, 0.0, 0.3408], ["H", 0.6667, 0.1667, 0.3408], ["H", 0.8333, 0.5, 0.3408], ["H", 0.0, 0.8333, 0.3408], ["H", 0.0, 0.3333, 0.3408], ["Si", 0.0009, 0.4998, 0.0002], ["Si", 0.1647, 0.8365, 0.9993], ["Si", 0.0017, 0.0018, 0.0002], ["Si", 0.1679, 0.3345, 0.0], ["Si", 0.3324, 0.6648, 0.999], ["Si", 0.3378, 0.1719, 0.9998], ["Si", 0.5046, 0.5021, 0.0011], ["Si", 0.6671, 0.8338, 0.0007], ["Si", 0.5027, 0.0032, 0.9992], ["Si", 0.6683, 0.3331, 0.0007], ["Si", 0.8377, 0.6742, 0.9995], ["Si", 0.8326, 0.1671, 0.0005], ["C", 0.1675, 0.669, 0.0127], ["C", 0.3344, 0.0018, 0.0124], ["C", 0.169, 0.1687, 0.0132], ["C", 0.3364, 0.5013, 0.0134], ["C", 0.4988, 0.8333, 0.0125], ["C", 0.5035, 0.3361, 0.0143], ["C", 0.6694, 0.6687, 0.0141], ["C", 0.834, 0.001, 0.0134], ["C", 0.6676, 0.1679, 0.0145], ["C", 0.8352, 0.5034, 0.0123], ["C", 0.0012, 0.8358, 0.0145], ["C", 0.0003, 0.3336, 0.0138], ["Si", 0.1669, 0.6673, 0.0544], ["Si", 0.3333, 0.0002, 0.0543], ["Si", 0.1671, 0.1669, 0.0546], ["Si", 0.334, 0.5003, 0.0547], ["Si", 0.4992, 0.833, 0.0544], ["Si", 0.5004, 0.3336, 0.0552], ["Si", 0.6674, 0.6669, 0.0551], ["Si", 0.8334, 0.0, 0.0548], ["Si", 0.6666, 0.1667, 0.0551], ["Si", 0.8337, 0.5008, 0.0545], ["Si", 0.0, 0.8335, 0.0551], ["Si", 0.9998, 0.3331, 0.0549], ["C", 0.1667, 0.5, 0.0685], ["C", 0.3333, 0.8333, 0.0685], ["C", 0.1667, 1.0, 0.0685], ["C", 0.3333, 0.3333, 0.0685], ["C", 0.5, 0.6667, 0.0685], ["C", 0.5, 0.1667, 0.0685], ["C", 0.6667, 0.5, 0.0685], ["C", 0.8333, 0.8333, 0.0685], ["C", 0.6667, 1.0, 0.0685], ["C", 0.8333, 0.3333, 0.0685], ["C", 0.0, 0.6667, 0.0685], ["C", 0.0, 0.1667, 0.0685], ["Si", 0.1667, 0.5, 0.1098], ["Si", 0.3333, 0.8333, 0.1098], ["Si", 0.1667, 1.0, 0.1098], ["Si", 0.3333, 0.3333, 0.1098], ["Si", 0.5, 0.6667, 0.1098], ["Si", 0.5, 0.1667, 0.1098], ["Si", 0.6667, 0.5, 0.1098], ["Si", 0.8333, 0.8333, 0.1098], ["Si", 0.6667, 1.0, 0.1098], ["Si", 0.8333, 0.3333, 0.1098], ["Si", 0.0, 0.6667, 0.1098], ["Si", 0.0, 0.1667, 0.1098], ["C", 0.1667, 0.6667, 0.1235], ["C", 0.3333, 0.0, 0.1235], ["C", 0.1667, 0.1667, 0.1235], ["C", 0.3333, 0.5, 0.1235], ["C", 0.5, 0.8333, 0.1235], ["C", 0.5, 0.3333, 0.1235], ["C", 0.6667, 0.6667, 0.1235], ["C", 0.8333, 0.0, 0.1235], ["C", 0.6667, 0.1667, 0.1235], ["C", 0.8333, 0.5, 0.1235], ["C", 0.0, 0.8333, 0.1235], ["C", 0.0, 0.3333, 0.1235], ["Si", 0.1667, 0.6667, 0.1647], ["Si", 0.3333, 0.0, 0.1647], ["Si", 0.1667, 0.1667, 0.1647], ["Si", 0.3333, 0.5, 0.1647], ["Si", 0.5, 0.8333, 0.1647], ["Si", 0.5, 0.3333, 0.1647], ["Si", 0.6667, 0.6667, 0.1647], ["Si", 0.8333, 0.0, 0.1647], ["Si", 0.6667, 0.1667, 0.1647], ["Si", 0.8333, 0.5, 0.1647], ["Si", 0.0, 0.8333, 0.1647], ["Si", 0.0, 0.3333, 0.1647], ["C", 1.0, 0.5, 0.1783], ["C", 0.1667, 0.8333, 0.1783], ["C", 0.0, 0.0, 0.1783], ["C", 0.1667, 0.3333, 0.1783], ["C", 0.3333, 0.6667, 0.1783], ["C", 0.3333, 0.1667, 0.1783], ["C", 0.5, 0.5, 0.1783], ["C", 0.6667, 0.8333, 0.1783], ["C", 0.5, 1.0, 0.1783], ["C", 0.6667, 0.3333, 0.1783], ["C", 0.8333, 0.6667, 0.1783], ["C", 0.8333, 0.1667, 0.1783], ["Si", 1.0, 0.5, 0.2195], ["Si", 0.1667, 0.8333, 0.2195], ["Si", 0.0, 0.0, 0.2195], ["Si", 0.1667, 0.3333, 0.2195], ["Si", 0.3333, 0.6667, 0.2195], ["Si", 0.3333, 0.1667, 0.2195], ["Si", 0.5, 0.5, 0.2195], ["Si", 0.6667, 0.8333, 0.2195], ["Si", 0.5, 1.0, 0.2195], ["Si", 0.6667, 0.3333, 0.2195], ["Si", 0.8333, 0.6667, 0.2195], ["Si", 0.8333, 0.1667, 0.2195], ["C", 0.1667, 0.6667, 0.2333], ["C", 0.3333, 0.0, 0.2333], ["C", 0.1667, 0.1667, 0.2333], ["C", 0.3333, 0.5, 0.2333], ["C", 0.5, 0.8333, 0.2333], ["C", 0.5, 0.3333, 0.2333], ["C", 0.6667, 0.6667, 0.2333], ["C", 0.8333, 0.0, 0.2333], ["C", 0.6667, 0.1667, 0.2333], ["C", 0.8333, 0.5, 0.2333], ["C", 0.0, 0.8333, 0.2333], ["C", 0.0, 0.3333, 0.2333], ["H", 0.1667, 0.6667, 0.2566], ["H", 0.3333, 0.0, 0.2566], ["H", 0.1667, 0.1667, 0.2566], ["H", 0.3333, 0.5, 0.2566], ["H", 0.5, 0.8333, 0.2566], ["H", 0.5, 0.3333, 0.2566], ["H", 0.6667, 0.6667, 0.2566], ["H", 0.8333, 0.0, 0.2566], ["H", 0.6667, 0.1667, 0.2566], ["H", 0.8333, 0.5, 0.2566], ["H", 0.0, 0.8333, 0.2566], ["H", 0.0, 0.3333, 0.2566], ["O", 0.1218, 0.307, 0.7269], ["Ta", 0.1531, 0.4949, 0.9409], ["O", 0.5294, 0.1825, 0.9172], ["O", 0.6634, 0.1246, 0.7331], ["O", 0.9578, 0.4818, 0.8133], ["Ta", 0.4153, 0.4168, 0.8329], ["O", 0.6654, 0.1934, 0.7961], ["O", 0.1448, 0.8406, 0.9637], ["Ta", 0.7531, 0.6478, 0.876], ["O", 0.3909, 0.9971, 0.8347], ["O", 0.3647, 0.3322, 0.9156], ["O", 0.9733, 0.4796, 0.6311], ["Ta", 0.4675, 0.3203, 0.6641], ["O", 0.1787, 0.0618, 0.7327], ["Al", 0.5222, 0.6966, 0.7748], ["O", 0.1921, 0.8154, 0.7392], ["O", 0.9499, 0.1435, 0.8188], ["Al", 0.8399, 0.3749, 0.8804], ["Ta", 0.6779, 0.1413, 0.9363], ["O", 0.3246, 0.3108, 0.6904], ["O", 0.0841, 0.1312, 0.666], ["O", 0.1453, 0.8479, 0.6866], ["O", 0.7391, 0.8196, 0.864], ["Ta", 0.0633, 0.4373, 0.6633], ["O", 0.3408, 0.5955, 0.7561], ["O", 0.3968, 0.8554, 0.6795], ["Ta", 0.611, 0.8844, 0.8755], ["O", 0.0228, 0.5491, 0.7436], ["O", 0.6767, 0.95, 0.681], ["O", 0.9115, 0.0299, 0.7044], ["O", 0.6489, 0.5065, 0.9159], ["Ta", 0.8716, 0.043, 0.6589], ["O", 0.8166, 0.2976, 0.9144], ["Ta", 0.5131, 0.3221, 0.9372], ["O", 0.3624, 0.198, 0.9646], ["O", 0.6491, 0.3635, 0.7505], ["Ta", 0.9836, 0.663, 0.8132], ["O", 0.1743, 0.8002, 0.7984], ["O", 0.8848, 0.6765, 0.7191], ["O", 0.4322, 0.7752, 0.8008], ["Ta", 0.6567, 0.6771, 0.9382], ["O", 0.1649, 0.5569, 0.6978], ["Al", 0.515, 0.8477, 0.6527], ["O", 0.6852, 0.3121, 0.8588], ["Ta", 0.0398, 0.35, 0.8228], ["O", 0.4173, 0.7714, 0.8627], ["O", 0.1063, 0.8234, 0.9054], ["O", 0.4344, 0.1391, 0.6823], ["Ta", 0.2094, 0.9569, 0.7628], ["O", 0.5217, 0.0177, 0.9641], ["O", 0.8184, 0.1629, 0.9649], ["O", 0.0887, 0.0474, 0.9125], ["O", 0.1559, 0.3781, 0.6346], ["O", 0.405, 0.0785, 0.7681], ["O", 0.0076, 0.4944, 0.9639], ["Al", 0.7877, 0.4985, 0.6553], ["O", 0.1597, 0.6031, 0.9087], ["O", 0.4896, 0.9869, 0.6328], ["Ta", 0.3286, 0.8034, 0.8284], ["O", 0.8302, 0.6472, 0.6336], ["O", 0.3137, 0.6415, 0.9629], ["O", 0.1669, 0.3474, 0.9648], ["O", 0.1863, 0.8495, 0.6318], ["O", 0.8715, 0.6961, 0.8417], ["Ta", 0.8877, 0.9873, 0.7911], ["Ta", 0.1886, 0.2336, 0.8978], ["O", 0.4823, 0.5441, 0.8031], ["O", 0.9406, 0.9567, 0.6315], ["O", 0.2545, 0.256, 0.8596], ["O", 0.8431, 0.6978, 0.9631], ["O", 0.0024, 0.9951, 0.9648], ["O", 0.3686, 0.6881, 0.6341], ["O", 0.6622, 0.3236, 0.9645], ["Ta", 0.7443, 0.5614, 0.7479], ["O", 0.6627, 0.3417, 0.6339], ["Al", 0.5936, 0.1863, 0.7602], ["O", 0.6116, 0.614, 0.7523], ["Al", 0.0837, 0.6758, 0.8861], ["O", 0.6443, 0.0389, 0.8513], ["O", 0.857, 0.6353, 0.7822], ["Ta", 0.7195, 0.9927, 0.7237], ["O", 0.4716, 0.4525, 0.6339], ["O", 0.9401, 0.2623, 0.6778], ["O", 0.8351, 0.7734, 0.9128], ["O", 0.8634, 0.0589, 0.7572], ["Ta", 0.0568, 0.6724, 0.708], ["Ta", 0.3204, 0.9586, 0.6628], ["O", 0.471, 0.2793, 0.8221], ["O", 0.6557, 0.9929, 0.9107], ["Ta", 0.1352, 0.168, 0.7052], ["O", 0.2359, 0.4427, 0.8308], ["O", 0.5642, 0.7101, 0.9082], ["O", 0.527, 0.5068, 0.9644], ["O", 0.6433, 0.4522, 0.6812], ["O", 0.5672, 0.5215, 0.8604], ["O", 0.0417, 0.9468, 0.7855], ["O", 0.3486, 0.1541, 0.6338], ["O", 0.9331, 0.5251, 0.6795], ["O", 0.9651, 0.3528, 0.8597], ["O", 0.7117, 0.8283, 0.7952], ["Ta", 0.5759, 0.175, 0.8312], ["Ta", 0.0234, 0.8695, 0.9363], ["O", 0.6618, 0.8157, 0.9649], ["O", 0.0764, 0.3766, 0.7807], ["O", 0.1351, 0.698, 0.8487], ["O", 0.5925, 0.8372, 0.744], ["O", 0.8405, 0.1536, 0.6307], ["Ta", 0.1541, 0.4778, 0.7461], ["O", 0.1114, 0.3439, 0.9103], ["O", 0.6678, 0.8586, 0.6331], ["O", 0.8887, 0.5624, 0.8848]]}, "definitions": "The barrier for holes is the channel's valence edge less the insulator's, and that for electrons is the insulator's conduction edge less the channel's. By our own rule, the glass's valence edge passes over one filled level for every 20 anions, which in oxides usually puts it 0.2 to 0.7 eV under the highest, and with nitrogen can put it further. Its conduction edge passes over up to as many empty levels that are spread over fewer than ten atoms.", "run_times": ["r²SCAN and HSE06 on the channel's crystal (8 atoms): 8 s on 16 vCPUs (Intel Xeon).", "melt, quench and vibrations of the glass with PET-MAD, 6 runs (99 atoms): 953 to 1,958 s each on 4 vCPUs (AMD EPYC, Intel Xeon).", "r²SCAN relaxation of the glass in the DFT code, 6 runs (99 atoms): 158 to 726 s each on 16 vCPUs (AMD EPYC, Intel Xeon).", "levels of the glass in the DFT code, once with HSE06 and twice with dielectric-dependent PBE0, 6 runs (99 atoms): 234 to 569 s each on 16 vCPUs (AMD EPYC, Intel Xeon).", "melt and quench of the insulator on the channel with PET-MAD, 10 runs (279 atoms): 725 to 3,157 s each on 16 vCPUs (AMD EPYC, Intel Xeon).", "r²SCAN relaxation of the stack in the DFT code, 10 runs (375 atoms): 165 to 939 s each on 16 vCPUs (AMD EPYC, Intel Xeon)."]}